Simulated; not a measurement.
{"formula": "GaAl2N3", "space_group": "Cc", "property": "point defect", "of": {"defect": "Si on Al's site", "site": ["Al", "4a", 0.4993, 0.0831, 0.4998]}, "method": {"name": "HSE06 supercell at one k-point, with the atoms held where r²SCAN left them after a search in PBEsol, and corrected for its size", "program": "VASP 6.6.1, with our DFT code for the band gap and the permittivities, and pydefect 0.10.1 for the correction"}, "notes": ["Only the nearest neighbours are listed, so longer bonds may be left out.", "The remaining notes are on the crystal's structure and ground state.", "The gap in r²SCAN is typically 20 to 30% too narrow, by our tests."], "caution": "Some of these results are doubtful; see the notes after them.", "values": {"host_band_gap_eV": 4.57, "stable_charges": [1, 0], "transition_levels": [{"charges": "+1/0", "above_valence_band_eV": 4.49, "below_conduction_band_eV": 0.07, "kind": "shallow donor"}]}, "structure": {"cell": {"a": 5.403, "b": 9.359, "c": 5.404, "beta": 109.48}, "sites": [["Ga", "4a", 0, 0.0844, 0], ["Al", "4a", 0, 0.2512, 0.4998], ["Al", "4a", 0.4993, 0.0831, 0.4998], ["N", "4a", 0.3692, 0.4123, 0.118], ["N", "4a", 0.3716, 0.245, 0.6281], ["N", "4a", 0.3837, 0.083, 0.1286]], "relaxed_in": "r²SCAN", "starting_structure": "a calculated one from the Alexandria database"}, "ground_state": {"method": "r²SCAN", "program": "our DFT code", "energy_above_hull_meV_per_atom": 18, "magnetic_order": "none"}, "notes_on_the_results": {"notes": ["Charges from +1 to −1 were calculated, in a supercell of 96 atoms whose images lie 10.8 Å apart. There, at one mean-value k-point, away from Γ, VASP relaxed ten defect structures with PBEsol, and then, with r²SCAN, the best at each charge that the defect held. A relaxation stops, often at its first step in the second functional, once it is predicted to gain under 4 meV more in the first or 8 meV in the second, and that gain is counted. One that runs out of steps may have up to 50 meV left. The size correction (after Kumagai and Oba) uses a static permittivity of 8.5 to 8.6 by axis. Of two sites it is on the one that is lowest at a charge of +1, by 0.02 eV in PBEsol. Its other charges were started only there, and on another site its levels may differ.", "VASP then ran HSE06 on two of the defect's structures and on the perfect cell, with the atoms held. Those are the states that were stable in r²SCAN or might become so, and the hybrid hasn't tested any other charge. The valence-band top is the perfect cell's highest level, moved by r²SCAN's step from its k-point to the true top, and the gap of 4.6 eV is HSE06's by our DFT code.", "As the Fermi level rises through the gap, the defect's charge goes from +1 to 0. (+1/0) is shallow: no deeper state of its electron was found, and a hydrogen-like model with a calculated band mass of 0.38 free-electron masses binds it by roughly 0.071 eV. No negative state was found to be stable in the gap.", "Counting from the valence-band top, the study from r²SCAN's energies, in the same gap, has (+1/0) shallow, about 0.071 eV from the conduction-band bottom by a hydrogen-like model.", "At a charge of +1, it has 4 N at 1.78 Å, where Al had 4 N at 1.89 Å.", "In HSE06 some of the charge is in a band at a charge of 0, so that state is left out.", "These further numbers aren't settled. A state at a charge of 0 isn't counted, since some of the charge is in a band. If it is counted, then by HSE06's own states, at +1 and 0, (+1/0) lies 0.28 eV inside the conduction band. The energy of so spread an electron depends on the cell. At its one k-point, the perfect crystal's lowest empty level lies 0.74 eV above the conduction-band bottom, and the electron gains up to 0.13 eV by exchange with itself.", "A shallow level's depth isn't the hybrid's own, since the model takes its mass and permittivity from the study in r²SCAN. HSE06 often makes so wide a gap too narrow, by a few tenths of an eV or, in the widest, by over 2 eV, so levels may lie further from one edge or both than is given, and one just inside the true gap may be missed.", "The remaining notes are on the crystal's structure and ground state.", "Another structure of this formula, one from the Materials Project in space group Cm, lies 12 meV per atom below the crystal."], "on_the_method": {"known_error": "Twenty donors' levels were 0.13 eV from measured ones on average, but the eight deeper than 0.1 eV were 0.3 off and the worst 1.2."}}, "run_times": {"this_property": ["Our DFT code, r²SCAN single point (12 atoms, 80 k-points): 8 s on 4 vCPUs (AMD EPYC).", "Our DFT code, HSE06 single point with band energies (12 atoms, 36 k-points, bands at 1 k-point): 21 s on 16 vCPUs (AMD EPYC).", "Our DFT code, r²SCAN single point with band energies (12 atoms, 135 k-points, bands at 4 k-points): 12 s on 4 vCPUs (AMD EPYC).", "Our DFT code, r²SCAN DFPT Γ-point phonons, permittivity and Born charges with their ground state (12 atoms, 80 k-points, further k-points of its own for the field's response): 26 s on 16 vCPUs (AMD EPYC).", "pydefect, finite-size charge corrections, 13 runs: 2 to 4 s each on 4 vCPUs (AMD EPYC), summing to 33 s.", "Its runs, timed or not, include those on the perfect crystal, and the semilocal search for the defect's structures."]}}